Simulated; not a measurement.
{"formula": "VCu4Au5", "space_group": "P4/mmm", "property": "orbital make-up of the electronic states", "method": {"name": "r²SCAN, with Löwdin's projections of the states", "program": "our DFT code", "known_error": "In our tests on 61 crystals, our DFT code and VASP agreed within 0.05 eV on a centre and 1 point on a share nine times in ten, but another choice of orbitals often changes a share by 10 to 60% of itself, and typically moves a centre by 0.1 eV, or by 0.3 for an early metal's d and 0.7 for a metal's p."}, "notes": ["Our DFT code projects the states on free atoms' orbitals, made orthogonal by Löwdin's method, and our own script averages over energy, so counts and shares are approximate.", "A shell's centre is the mean energy of the middle 80% of its filled states, over all its element's atoms, and its marks are the means around their 10% and 90% points. Its count includes its share of the bonds, so a formally empty shell has one too.", "Energies are from the Fermi level, and states are counted down to −12 eV, or −17 for V 3d. A shell may have gaps between its marks, so its centre is a mean and needn't be a level. Weight in a distant band can pull a mark far out, and the centre too.", "Densities of states are of both spins, and are converged to about 5%, except beside narrow peaks and in dips. Those at the Fermi level are averaged over about 0.1 eV, so beside a steep edge they take in its tail.", "These states are calculated without spin–orbit coupling, which would split Au 5d.", "The remaining notes are on the crystal's structure and ground state.", "r²SCAN can give a metal moments that are too large, or that the real one lacks, and can choose the wrong order."], "caution": "Some of these results are doubtful; see the notes after them.", "values": {"filled_shells": {"V 3d": {"electrons_per_atom": 3.9, "centre_eV": -1.46, "lower_mark_eV": -5.0, "upper_mark_eV": -0.3}, "Cu 3d": {"electrons_per_atom": 9.8, "centre_eV": -2.55, "lower_mark_eV": -4.6, "upper_mark_eV": -1.8}, "Au 5d": {"electrons_per_atom": 9.7, "centre_eV": -4.95, "lower_mark_eV": -6.5, "upper_mark_eV": -2.5}}, "states_at_the_fermi_level_per_eV_per_atom": 0.37, "mean_states_per_eV_per_atom_in_ranges_from_the_fermi_level": {"−1.5 to 0 eV": 0.49, "−0.3 to 0 eV": 0.38, "0 to 0.3 eV": 0.41, "0 to 1.5 eV": 0.34}, "shares_at_the_fermi_level_percent": {"V 3d": 29, "Au 5d": 13, "Cu 3d": 10, "the rest": 48}, "states_at_the_fermi_level_per_eV_per_atom_of_its_element": {"V 3d": 1.09, "Cu 3d": 0.095, "Au 5d": 0.097}}, "structure": {"cell": {"a": 2.895, "c": 17.701}, "sites": [["V", "1a", 0, 0, 0], ["Cu", "2g", 0, 0, 0.207], ["Cu", "2g", 0, 0, 0.4021], ["Au", "1d", 0.5, 0.5, 0.5], ["Au", "2h", 0.5, 0.5, 0.1076], ["Au", "2h", 0.5, 0.5, 0.3039]], "relaxed_in": "r²SCAN", "starting_structure": "a calculated one from the Alexandria database"}, "ground_state": {"method": "r²SCAN", "program": "our DFT code", "energy_above_hull_meV_per_atom": 16, "magnetic_order": "antiferromagnetic"}, "notes_on_the_results": {"notes": ["Within 1.5 eV of the Fermi level the density of states, per eV and atom and averaged over about 0.1 eV, is highest (0.69) at −1.00 eV. Within 1.5 eV of the Fermi level it is lowest (0.26) at +0.90 eV.", "The rest of the states lies in shells that aren't named, such as most elements' outer s, or in no orbital, as between the atoms. At the Fermi level it is so large that the named shells are a poor description. Most metals' empty p shells aren't projected on, so their neighbours' counts and shares take in part of that weight."]}, "run_times": {"this_property": ["Our DFT code, r²SCAN single point with density of states (20 atoms, 9×9×9 k-mesh, 16×16×16 k-mesh for the density of states, spin-polarised): 3.1 min on 16 vCPUs (AMD EPYC)."]}}